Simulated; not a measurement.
{"formula": "Ag2PdO2", "space_group": "Immm", "property": "relaxed structure and ground state", "method": {"name": "revPBE+D3", "program": "dft", "in_general": "The crystal is relaxed with density functional theory in a plane-wave PAW code, using revPBE+D3, with spin. That is revPBE, a GGA functional, with the D3(BJ) correction for dispersion forces. DFT starts from a learned potential's guess (PET-MAD or PET-OMat) where that lies near the starting structure, and from the starting structure too where the guess goes far. A few collinear magnetic orders are tried wherever a moment survives, and the relaxation keeps the starting symmetry unless such an order lowers it. All this is at 0 K, for perfectly ordered crystals, without zero-point energy, spin–orbit coupling or a Hubbard U."}, "structure": {"cell": {"a": 2.981, "b": 4.565, "c": 9.888}, "sites": [["Ag", "4i", 0, 0, 0.3596], ["Pd", "2a", 0, 0, 0], ["O", "4j", 0.5, 0, 0.1426]], "relaxed_in": "revPBE+D3", "starting_structure": "a measured one from the Crystallography Open Database", "before_relaxation": {"space_group": "Immm", "cell": {"a": 3.008, "b": 4.555, "c": 9.898}, "sites": [["Ag", "4i", 0, 0, 0.3576], ["Pd", "2a", 0, 0, 0], ["O", "4j", 0.5, 0, 0.1373]]}}, "values": {"volume_Å3_per_atom": 13.46, "density_g_per_cm3": 8.74, "formation_energy_eV_per_atom": -0.094, "band_gap_eV": 0.07, "least_direct_gap_eV": 0.81, "magnetic_order": "none"}, "measured": ["Measured at an unlisted temperature: a = 3.008 Å, b = 4.555 Å and c = 9.898 Å (Schreyer and Jansen, Solid State Sciences, 2001; COD 1509691). The relaxed volume is 0.8% smaller. In the measured cell, the relaxed fractional coordinates put every atom within 0.06 Å of its measured place."], "notes_on_the_results": {"notes": ["Relaxed Ag₂PdO₂: space group Immm, 5 atoms in the primitive cell, 13.46 Å³ per atom, 8.74 g/cm³", "Neighbours: Ag has 4 O (2 at 2.28 and 2 at 2.61 Å, the nearest two 179° apart), 3 Ag (1 at 2.78 and 2 at 2.98 Å) and 4 Pd at 3.06 Å. Pd has 4 O at 2.05 Å, 2 Pd at 2.98 Å and 8 Ag at 3.06 Å. O has 2 Pd at 2.05 Å (93° apart) and 4 Ag (2 at 2.28 and 2 at 2.61 Å).", "Formation energy: −0.094 eV per atom, from fcc Ag (space group Fm-3m), fcc Pd (space group Fm-3m) and O₂ molecules.", "Magnetism: no moments. No lower state came from starting with parallel spins.", "Band gap (revPBE+D3): 0.07 eV, indirect, from the zone-boundary point k = (0.5, 0.5, 0.5) to a point near k = (0.24, 0, 1). The least direct gap is 0.81 eV, at Γ. Here k is in the reciprocal axes of the conventional cell."]}, "run_times": {"this_calculation": ["revPBE+D3 single point, 4 runs (5 atoms): from 2 s (480 k-points, light settings) to 8 s (480 k-points, spin-polarised, light settings) on 4 vCPUs (AMD EPYC), summing to 18 s.", "revPBE+D3 relaxation, 3 runs (5 atoms): from 10 s (588 k-points, 3 steps) to 24 s (320 k-points, 11 steps) on 4 vCPUs (AMD EPYC), summing to 49 s.", "revPBE+D3 single point with band energies, 2 runs (5 atoms, 648 k-points): 3 s (bands at 15 k-points) and 10 s (bands at 485 k-points) on 4 vCPUs (AMD EPYC).", "s-dftd3, D3 dispersion energies at several volumes (5 atoms): 1 s on 4 vCPUs (AMD EPYC).", "Together these used 5.4 vCPU-minutes."]}}